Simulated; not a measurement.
{"formula": "Lu3BiO3", "space_group": "C2/m", "property": "refractive index and optical absorption", "method": {"name": "r²SCAN by independent particles, moved to HSE06's gap, without excitons, local fields, phonons or spin–orbit coupling", "program": "dft", "known_error": "In our tests on 54 crystals with direct gaps over 1.2 eV, it missed the refractive index measured below the gap by 3% on average, while Abbe numbers were about a quarter too high, and absorption near the edge was often only half the measured."}, "notes": ["If p, d or f levels of Bi form a band edge, spin–orbit coupling mixes them, which can shrink the spread between polarisations.", "r²SCAN puts lutetium's filled 4f level too high, so it may form the valence top here or mix into it, where a real crystal's doesn't.", "Coordinates of k are in the reciprocal axes of the conventional cell."], "caution": "Some of these results are doubtful; see the notes after them.", "values": {"refractive_index_at_long_wavelengths": 3.09, "electronic_permittivity": 9.55, "refractive_index_at_589_nm": 2.98, "refractive_index_at_589_nm_by_polarisation": {"along b": 2.67, "at 15° from a": 3.01, "at 43° from c": 3.41}, "birefringence_at_long_wavelengths": 0.894, "birefringence_at_589_nm": 0.733, "abbe_number": null, "onset_of_direct_absorption_at_1_per_μm_eV": 0.96, "onset_above_band_gap_eV": 0.47, "onset_of_direct_absorption_at_10_per_μm_eV": 1.49, "direct_absorption_at_589_nm_per_μm": 11, "efficiency_of_an_ideal_solar_cell_0.5_μm_thick_by_direct_absorption_percent": 10.2}, "structure": {"cell": {"a": 12.823, "b": 3.799, "c": 11.508, "beta": 118.26}, "sites": [["Lu", "4i", 0.1221, 0, 0.4412], ["Lu", "4i", 0.129, 0, 0.9038], ["Lu", "4i", 0.3454, 0, 0.7956], ["Bi", "4i", 0.3824, 0, 0.3198], ["O", "4i", 0.0618, 0, 0.1873], ["O", "4i", 0.3109, 0, 0.5927], ["O", "4i", 0.3372, 0, 0.9855]], "relaxed_in": "r²SCAN", "starting_structure": "a guess, made by putting other elements into another crystal's structure, and relaxing or resizing it with learned potentials"}, "ground_state": {"method": "r²SCAN", "program": "dft", "energy_above_hull_meV_per_atom": 45, "magnetic_order": "none"}, "notes_on_the_results": {"notes": ["Every transition is moved up by 0.18 eV, which makes the least direct gap 0.89 eV, as in HSE06. The band gap in HSE06 is 0.49 eV, and without phonons nothing is absorbed between the two.", "The transition across r²SCAN's least direct gap, at a point near k = (0.04, 0, 0.05), is allowed: its Kane energy 2|p|²/m is 1.29 eV, as a mean over polarisations.", "Some polarisation reaches 1 per μm at 0.90 eV, and at 1.91 eV all of them do, a spread of 1.02 eV. The first polarisation lies along b and the last at 5° from a, 90° apart.", "Up to 8 eV, the mean ε₂, smoothed, has peaks of 5.0 at 1.7 eV, 11 at 4.0 eV and 7.9 at 5.6 eV.", "Light of 589 nm lies above the direct gap, so the index there is the real part of a complex one, which we haven't tested and which can change fast with the wavelength. The mean index rises by 0.2697 from 656 to 486 nm, for an Abbe number of 7.4, which doesn't count, since the crystal absorbs at or near those wavelengths.", "Sunlight (AM1.5G) offers 66.8 mA/cm² above the band gap of 0.49 eV, of which a film 500 nm thick on a mirror, with no reflection at its front, absorbs 49.0 by direct transitions. With only the radiative loss of a perfect absorber with that gap, a film's efficiency would be 10.2%. With so indirect a gap a real film also absorbs with a phonon's help, as silicon does, and could be far more efficient.", "Spin–orbit coupling, which is left out, narrows the least direct gap by 0.10 eV, and may move the onsets by as much.", "The onsets share the error of HSE06's gap. In our tests on 27 semiconductors to which it gave under 1 eV, HSE06 missed the measured gap by 0.2 eV on average.", "The remaining notes are on the crystal's structure and ground state.", "In r²SCAN, a gap as narrow as this crystal's is often half the real one, or less."]}, "run_times": {"this_property": ["HSE06 single point with band energies, 2 runs (14 atoms, 100 k-points): 65 s (bands at 5 k-points) and 84 s (bands at 6 k-points) on 16 vCPUs (AMD EPYC).", "r²SCAN single point with independent-particle optics, 2 runs (14 atoms, 135 k-points): 68 s (1 k-point for the optics, 50 empty bands) and 35 min (80 empty bands) on 4 vCPUs (AMD EPYC).", "Together these used 3.1 vCPU-hours."]}}